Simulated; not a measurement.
{"formula": "C13H20ClN3O2", "space_group": "P-1", "property": "Bader charges", "method": {"name": "r²SCAN+rVV10, with Bader's analysis of the density", "program": "our DFT code", "known_error": "In our tests on over 100 crystals, our DFT code's and VASP's mean charges of an element differed by 0.01 e in the median, and by about 0.3 e at most, in perchlorates, where our DFT code's match a calculation with all the electrons."}, "notes": ["Sites are numbered by element in the order of the structure's list, and are given only where an element's atoms differ by 0.05 e or more.", "A Bader charge is not an oxidation state: in a salt it's usually smaller, and in an alloy it also counts how the atoms share the space.", "Our own script averages the atoms' charges, and gives any maximum of the density on a bond between two like atoms of a non-metal or metalloid to those atoms.", "The remaining notes are on the crystal's structure and ground state.", "In a crystal of molecules, the gap in r²SCAN+rVV10 was typically 35 to 45% narrower than by G₀W₀ in our tests."], "caution": "The crystal's structure or ground state is in some doubt; see the notes after the results.", "values": {"mean_charges_e": {"C": 0.35, "H": 0.13, "O": -1.19, "N": -1.32, "Cl": -0.77}, "charges_of_unlike_sites_e": {"C1": -0.03, "C2": -0.03, "C3": -0.02, "C4": 0.0, "C5": 1.47, "C6": 0.03, "C7": -0.04, "C8": 1.8, "C9": 0.05, "C10": 0.35, "C11": 0.54, "C12": -0.02, "C13": 0.44, "H1": 0.49, "H2": -0.01, "H3": 0.49, "H4": 0.0, "H5": -0.01, "H6": 0.02, "H7": 0.06, "H8": 0.09, "H9": 0.02, "H10": 0.09, "H11": 0.05, "H12": 0.0, "H13": 0.08, "H14": 0.03, "H15": 0.04, "H16": -0.01, "H17": 0.06, "H18": 0.52, "H19": 0.12, "H20": 0.5, "O1": -1.23, "O2": -1.16}, "mean_basin_volumes_Å3": {"C": 8.7, "H": 5.7, "O": 16.2, "N": 14.5, "Cl": 35.8}}, "structure": {"cell": {"a": 7.329, "b": 8.346, "c": 11.434, "alpha": 89.01, "beta": 83.48, "gamma": 77.98}, "sites": [["C", "2i", -0.0226, 0.0061, 0.2088], ["C", "2i", 0.0428, 0.8721, 0.8777], ["C", "2i", 0.175, 0.0177, 0.716], ["C", "2i", 0.1661, 0.7674, 0.4504], ["C", "2i", 0.1291, 0.1504, 0.0496], ["C", "2i", 0.1774, 0.575, 0.6236], ["C", "2i", 0.2225, 0.7784, 0.888], ["C", "2i", 0.2423, 0.3054, 0.882], ["C", "2i", 0.2872, 0.6351, 0.5169], ["C", "2i", 0.2994, 0.4502, 0.6958], ["C", "2i", 0.3531, 0.9205, 0.7253], ["C", "2i", 0.3771, 0.8019, 0.8132], ["C", "2i", 0.3272, 0.1549, 0.3538], ["H", "2i", 0.0292, 0.6902, 0.0615], ["H", "2i", 0.0564, 0.7188, 0.4147], ["H", "2i", 0.0394, 0.4434, 0.7992], ["H", "2i", 0.0644, 0.5216, 0.5957], ["H", "2i", 0.0998, 0.8712, 0.5082], ["H", "2i", 0.1092, 0.6795, 0.6806], ["H", "2i", 0.1607, 0.1109, 0.6487], ["H", "2i", 0.1147, 0.9293, 0.2148], ["H", "2i", 0.2491, 0.8116, 0.3763], ["H", "2i", 0.247, 0.6839, 0.9542], ["H", "2i", 0.2399, 0.1152, 0.4273], ["H", "2i", 0.3499, 0.5327, 0.4569], ["H", "2i", 0.2705, 0.1414, 0.2712], ["H", "2i", 0.3619, 0.338, 0.6447], ["H", "2i", 0.3341, 0.2833, 0.3653], ["H", "2i", 0.4034, 0.6826, 0.5455], ["H", "2i", 0.4148, 0.5005, 0.7227], ["H", "2i", 0.4533, 0.1624, 0.9542], ["H", "2i", 0.5136, 0.7264, 0.8234], ["H", "2i", 0.5228, 0.3002, 0.8488], ["O", "2i", 0.2861, 0.0751, 0.0677], ["O", "2i", 0.4916, 0.9495, 0.6452], ["N", "2i", 0.1038, 0.2625, 0.9592], ["N", "2i", 0.1827, 0.4104, 0.7993], ["N", "2i", 0.4214, 0.2441, 0.889], ["Cl", "2i", 0.2522, 0.5495, 0.1655]], "relaxed_in": "r²SCAN+rVV10", "starting_structure": "a measured one from the Crystallography Open Database"}, "ground_state": {"method": "r²SCAN+rVV10", "program": "our DFT code", "energy_above_hull_meV_per_atom": 139, "magnetic_order": "none"}, "notes_on_the_results": {"notes": ["The remaining notes are on the crystal's structure and ground state.", "The crystal's relaxation moved far from the starting structure.", "Its volume ends 8% smaller and its cell's c ends 7% shorter than in the measured structure from which it began. The calculation leaves out thermal and zero-point expansion."]}, "run_times": {"this_property": ["Our DFT code, r²SCAN+rVV10 single point with Bader charges (78 atoms, 60 k-points): 51 s on 16 vCPUs (Intel Xeon)."]}}